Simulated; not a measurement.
{"molecule": "HfCp2Br", "what": "How bromobis(cyclopentadienyl)hafnium ionises, takes up an electron and breaks into ions, in the gas", "formula": "C10H10BrHf", "ligands": {"Cp": "cyclopentadienyl"}, "about": "Each species is calculated as one molecule in vacuum, in its lowest form found. Molecules are chosen to fill series, and some have never been made.", "series": ["The ions of MCp2Br, in the gas", "The ions of HfBrX2, in the gas", "The ions of HfCp2X, in the gas", "The ions of HfCpₙBr, in the gas", "The ions of HfCp₃₋ₙBrₙ, in the gas", "The ions of HfCp2Brₙ, in the gas", "Ions by the loss of Cp from MCp2Br, in the gas", "Ions by the loss of X from HfBrX2, in the gas", "Ions by the loss of Cp from HfCp2X, in the gas", "Ions by the loss of Cp from HfCp2Brₙ, in the gas", "Ions by the loss of Br from MCp2Br, in the gas", "Ions by the loss of Br from HfBrX2, in the gas", "Ions by the loss of X from HfCp2X, in the gas", "Ions by the loss of Br from HfCpₙBr, in the gas", "Ions by the loss of Br from HfCp₃₋ₙBrₙ, in the gas"], "method": {"program": "PySCF 2.15.1, with density fitting. Our own code converges most of its orbitals, by direct minimisation, moves the atoms, and does some of its sums in a faster order.", "structures": "Relaxed in ωB97X-D3(BJ) and def2-TZVP (def2-SVP on C and H past 12 atoms), with core potentials beyond Kr, and with diffuse s and p functions for an anion. Differences of its forces gave the harmonic vibrations. Hirshfeld's charges and spins rest on spherical, spin-restricted Hartree–Fock atoms in their ground configurations, with fractional fillings.", "search": "A neutral's shapes, conformers and spins were searched with the learned potential OrbMol-v2, and then with DFT. Each ion was relaxed in its likely spins, first in def2-SVP, from the neutral's structure, from forms that the potential proposed and, with up to 8 atoms, from stretched and bent ones. It's the lowest form that any start reached, even if its bonds changed. Other isomers weren't searched for, and may lie lower.", "energies": "Differences of single points on those structures, with all electrons and scalar relativity (X2C), in x2c-TZVPPall with diffuse s, p and d functions (on H, x2c-TZVPall with a diffuse s). Each electronic state is the lowest found in ωB97X-D3(BJ), and the other methods start from it. Open shells are unrestricted, and so is a singlet where that was found to lower it. The main method is ωB97M-V, whose VV10 term is added after convergence, and B2GP-PLYP is a double hybrid. Each species has the spin that is lowest in ωB97M-V, unless all three other functionals put another lower. PBE0, and r²SCAN more so, tend to spread a hole or an extra electron too widely, which makes such ions too stable. An anion counts only if it holds its electron, in ωB97M-V and at its own structure, since the energy of one that doesn't depends on the basis.", "shared_terms": "Every method's value includes the same spin–orbit shift, from two-component X2C with Boettger's screening, in a split-valence basis, with 30% exact and 70% non-collinear Slater exchange, whose spin part is scaled where a transition metal's spin would otherwise change. In tests that scaling itself lowered a state by up to 0.14 eV (2% of an ionisation energy), and which states had it isn't recorded. The shift can also miss much of a degenerate level's lowering, which matters most in small radicals of heavy metals. Adiabatic values and thresholds are for 0 K, with the same unscaled zero-point energies. Vertical ones have none. An affinity is positive where the anion lies below the neutral.", "neutrals_whose_search_was_refined_in_PBE0-D3(BJ)_in_dft": ["HfCp2Br", "Cp"]}, "checks_against_measurements": ["On 24 measured vertical ionisation energies of transition metals' compounds (d⁰ and d¹⁰ halides and oxides, metallocenes and two carbonyls), ωB97M-V is off by a mean of 0.22 eV (2.3%), which passes the limit of 5% that was set beforehand, as do its trends. It had no case like this one, so this counts as unchecked.", "On 23 measured adiabatic ionisation energies of transition metals' compounds (small oxides, carbonyls, Cp compounds and three monofluorides), ωB97M-V is off by a mean of 0.22 eV (2.9%), which passes the limit of 5% that was set beforehand, as do its trends. It had no case like this one, so this counts as unchecked.", "On 36 measured adiabatic electron affinities of transition metals' compounds (mostly oxides and carbonyls, with only two halides), ωB97M-V is off by a mean of 0.20 eV (9.8%), which passes the limit of 12% that was set beforehand, as do its trends. It had no case like this one, so this counts as unchecked.", "On 14 measured vertical detachment energies (two thirds of them of metal halides' closed-shell anions), ωB97M-V is off by a mean of 0.13 eV (2.7%), but that is too few to judge. It gave no value for 1 more. Its mean signed error is -2.0%, and its largest is 0.22 eV. Its differences between related molecules are 17% off, and 5 of the 5 that are clearly not zero have the right sign. The other methods' mean errors are PBE0-D3(BJ) 11.1% on 14, r²SCAN-D4 15.0% on 14, B2GP-PLYP-D3(BJ) 5.4% on 14, CCSD(T) 1.2% on 14.", "On 16 measured thresholds of dissociative ionisation (of halomethanes, three hydrides and three carbonyls), ωB97M-V is off by a mean of 0.25 eV (2.1%), which passes the limit of 3% that was set beforehand, as do its trends. It had no case like this one, so this counts as unchecked.", "Vertical affinities and the other thresholds have no check of their own."], "check_of_the_search": "120 of these molecules, of up to 25 atoms, were drawn at random and calculated again from other starts, with twice the search. Of 63 main-group ones, 59 kept their ionisation energies and adiabatic affinity within 0.05 eV (about 0.5% of an ionisation energy), and in 1 a value changed by over 0.2 eV or only one search found the ion. Of 57 with a transition metal, 54 kept their ionisation energies and adiabatic affinity within 0.05 eV (about 0.5% of an ionisation energy), and in none a value changed by over 0.2 eV or only one search found the ion.", "check_in_a_second_code": "Psi4 1.11 repeated ωB97M-V's single points for 56 small molecules drawn at random, from its own first guess and with no search for the electronic state. Of 99 adiabatic ionisation energies and affinities, 88 agree within 0.02 eV (about 0.2% of an ionisation energy, or 1% of an affinity), and 9 differ by over 0.1 eV. In 8 of those Psi4's total energies are the higher, as they would be if it stopped in a higher state. The median difference is 0.3 meV. ", "doubts": ["Some of these results are doubtful; see the notes after them."], "ionisation": {"vertical_ionisation_energy": {"eV": {"ωB97M-V": 5.93, "PBE0-D3(BJ)": 5.95, "r²SCAN-D4": 6.04, "B2GP-PLYP-D3(BJ)": 5.88}, "agreement": "They agree on its sign, and span 0.16 eV (3% of ωB97M-V's).", "of_which_eV": {"spin–orbit": 0.0}}, "adiabatic_ionisation_energy": {"eV": {"ωB97M-V": 5.9, "PBE0-D3(BJ)": 5.91, "r²SCAN-D4": 6.0, "B2GP-PLYP-D3(BJ)": 5.86}, "agreement": "They agree on its sign, and span 0.14 eV (2% of ωB97M-V's).", "of_which_eV": {"zero-point": 0.03, "spin–orbit": 0.0}}, "the_ion's_relaxation_from_the_neutral's_structure_in_ωB97M-V_eV": -0.06, "the_orbital_that_is_emptied_in_ωB97M-V": {"percent_on": {"Hf 5d": 70, "Hf 6s": 13, "C 2p": 12, "beyond the free atoms' filled and partly filled shells": 5}, "rms_radius_Å": 1.7, "without_that_electron_it_is_a": "singlet"}}, "attachment": {"vertical_electron_affinity": {"eV": {"ωB97M-V": 0.23, "PBE0-D3(BJ)": 0.22, "r²SCAN-D4": 0.25, "B2GP-PLYP-D3(BJ)": 0.34}, "agreement": "They agree on its sign, and span 0.12 eV (52% of ωB97M-V's).", "of_which_eV": {"spin–orbit": 0.02}}, "adiabatic_electron_affinity": {"eV": {"ωB97M-V": 0.46, "PBE0-D3(BJ)": 0.47, "r²SCAN-D4": 0.51, "B2GP-PLYP-D3(BJ)": 0.55}, "agreement": "They agree on its sign, and span 0.09 eV (20% of ωB97M-V's).", "of_which_eV": {"zero-point": 0.1, "spin–orbit": 0.02}}, "anion's_vertical_detachment_energy": {"eV": {"ωB97M-V": 0.57, "PBE0-D3(BJ)": 0.57, "r²SCAN-D4": 0.6, "B2GP-PLYP-D3(BJ)": 0.66}, "agreement": "They agree on its sign, and span 0.09 eV (16% of ωB97M-V's).", "of_which_eV": {"spin–orbit": 0.01}}, "the_ion's_relaxation_from_the_neutral's_structure_in_ωB97M-V_eV": -0.12, "the_extra_electron's_orbital_in_the_relaxed_anion_in_ωB97M-V": {"percent_on": {"Hf 5d": 57, "C 2p": 28, "Hf 6s": 10}, "rms_radius_Å": 2.1, "without_that_electron_it_is_a": "doublet"}}, "breaking": {"a_threshold_is": "The least energy that an electron has to bring, for two parts at rest in their lowest forms. An ion can appear later than that, since no barrier or rate of breaking is calculated, and attachment happens only at the molecule's resonances, which aren't calculated either. A negative threshold means that the step gives out energy. To break a bond into neutrals or an ion pair, an electron usually has to excite the molecule first, which can take several eV more than the energy given. Only the breaks that are listed were calculated, and another, such as one within a ligand or the loss of H2 or HX, may need less.", "breaks": [{"parts": [{"species": "HfCpBr", "name": "bromo(cyclopentadienyl)hafnium", "spins": {"HfCpBr": "singlet", "HfCpBr⁺": "doublet", "HfCpBr⁻": "doublet"}, "in_ωB97M-V_eV": {"adiabatic ionisation energy": 6.53, "adiabatic electron affinity": 0.66}}, {"species": "Cp", "name": "cyclopentadienyl radical", "spins": {"Cp": "doublet", "Cp⁺": "triplet", "Cp⁻": "singlet"}, "in_ωB97M-V_eV": {"adiabatic ionisation energy": 8.32, "adiabatic electron affinity": 1.78}}], "thresholds": [{"bond dissociation energy at 0 K": "HfCp2Br → HfCpBr + Cp", "eV": {"ωB97M-V": 4.56, "PBE0-D3(BJ)": 4.58, "r²SCAN-D4": 4.51, "B2GP-PLYP-D3(BJ)": 4.8}, "agreement": "They agree on its sign, and span 0.29 eV (6% of ωB97M-V's).", "of_which_eV": {"zero-point": -0.21, "spin–orbit": -0.05}}, {"dissociative ionisation": "e⁻ + HfCp2Br → HfCpBr⁺ + Cp + 2 e⁻", "eV": {"ωB97M-V": 11.09, "PBE0-D3(BJ)": 10.96, "r²SCAN-D4": 10.91, "B2GP-PLYP-D3(BJ)": 11.21}, "agreement": "They agree on its sign, and span 0.30 eV (3% of ωB97M-V's).", "of_which_eV": {"zero-point": -0.18, "spin–orbit": 0.0}, "dissociation_energy_of_HfCp2Br⁺_into_these_in_ωB97M-V_eV": 5.2}, {"dissociative ionisation": "e⁻ + HfCp2Br → HfCpBr + Cp⁺ + 2 e⁻", "eV": {"ωB97M-V": 12.88, "PBE0-D3(BJ)": 12.82, "r²SCAN-D4": 12.71, "B2GP-PLYP-D3(BJ)": 12.98}, "agreement": "They agree on its sign, and span 0.27 eV (2% of ωB97M-V's).", "of_which_eV": {"zero-point": -0.13, "spin–orbit": -0.05}, "dissociation_energy_of_HfCp2Br⁺_into_these_in_ωB97M-V_eV": 6.98}, {"dissociative attachment": "e⁻ + HfCp2Br → HfCpBr⁻ + Cp", "eV": {"ωB97M-V": 3.91, "PBE0-D3(BJ)": 3.91, "r²SCAN-D4": 3.79, "B2GP-PLYP-D3(BJ)": 4.04}, "agreement": "They agree on its sign, and span 0.25 eV (6% of ωB97M-V's).", "of_which_eV": {"zero-point": -0.25, "spin–orbit": -0.03}, "dissociation_energy_of_HfCp2Br⁻_into_these_in_ωB97M-V_eV": 4.36}, {"dissociative attachment": "e⁻ + HfCp2Br → HfCpBr + Cp⁻", "eV": {"ωB97M-V": 2.78, "PBE0-D3(BJ)": 2.85, "r²SCAN-D4": 2.83, "B2GP-PLYP-D3(BJ)": 2.96}, "agreement": "They agree on its sign, and span 0.18 eV (6% of ωB97M-V's).", "of_which_eV": {"zero-point": -0.21, "spin–orbit": -0.05}, "dissociation_energy_of_HfCp2Br⁻_into_these_in_ωB97M-V_eV": 3.24}, {"ion pair": "e⁻ + HfCp2Br → HfCpBr⁺ + Cp⁻ + e⁻", "eV": {"ωB97M-V": 9.31, "PBE0-D3(BJ)": 9.23, "r²SCAN-D4": 9.22, "B2GP-PLYP-D3(BJ)": 9.38}, "agreement": "They agree on its sign, and span 0.16 eV (2% of ωB97M-V's).", "of_which_eV": {"zero-point": -0.18, "spin–orbit": 0.0}}]}, {"parts": [{"species": "HfCp2", "name": "bis(cyclopentadienyl)hafnium", "spins": {"HfCp2": "triplet", "HfCp2⁺": "doublet", "HfCp2⁻": "quartet"}, "in_ωB97M-V_eV": {"adiabatic ionisation energy": 5.23, "adiabatic electron affinity": 0.09}}, {"species": "Br", "name": "bromine atom", "spins": {"Br": "doublet", "Br⁺": "triplet", "Br⁻": "singlet"}, "in_ωB97M-V_eV": {"adiabatic ionisation energy": 11.71, "adiabatic electron affinity": 3.23}}], "thresholds": [{"bond dissociation energy at 0 K": "HfCp2Br → HfCp2 + Br", "eV": {"ωB97M-V": 4.8, "PBE0-D3(BJ)": 4.75, "r²SCAN-D4": 4.79, "B2GP-PLYP-D3(BJ)": 4.91}, "agreement": "They agree on its sign, and span 0.16 eV (3% of ωB97M-V's).", "of_which_eV": {"zero-point": -0.07, "spin–orbit": -0.19}}, {"dissociative ionisation": "e⁻ + HfCp2Br → HfCp2⁺ + Br + 2 e⁻", "eV": {"ωB97M-V": 10.03, "PBE0-D3(BJ)": 10.06, "r²SCAN-D4": 10.18, "B2GP-PLYP-D3(BJ)": 10.2}, "agreement": "They agree on its sign, and span 0.17 eV (2% of ωB97M-V's).", "of_which_eV": {"zero-point": -0.03, "spin–orbit": -0.18}, "dissociation_energy_of_HfCp2Br⁺_into_these_in_ωB97M-V_eV": 4.13}, {"dissociative ionisation": "e⁻ + HfCp2Br → HfCp2 + Br⁺ + 2 e⁻", "eV": {"ωB97M-V": 16.51, "PBE0-D3(BJ)": 16.5, "r²SCAN-D4": 16.6, "B2GP-PLYP-D3(BJ)": 16.58}, "agreement": "They agree on its sign, and span 0.10 eV (1% of ωB97M-V's).", "of_which_eV": {"zero-point": -0.07, "spin–orbit": -0.24}, "dissociation_energy_of_HfCp2Br⁺_into_these_in_ωB97M-V_eV": 10.61}, {"dissociative attachment": "e⁻ + HfCp2Br → HfCp2⁻ + Br", "eV": {"ωB97M-V": 4.71, "PBE0-D3(BJ)": 4.45, "r²SCAN-D4": 4.42, "B2GP-PLYP-D3(BJ)": 4.71}, "agreement": "They agree on its sign, and span 0.29 eV (6% of ωB97M-V's).", "of_which_eV": {"zero-point": -0.14, "spin–orbit": -0.15}, "dissociation_energy_of_HfCp2Br⁻_into_these_in_ωB97M-V_eV": 5.16}, {"dissociative attachment": "e⁻ + HfCp2Br → HfCp2 + Br⁻", "eV": {"ωB97M-V": 1.57, "PBE0-D3(BJ)": 1.49, "r²SCAN-D4": 1.46, "B2GP-PLYP-D3(BJ)": 1.67}, "agreement": "They agree on its sign, and span 0.21 eV (13% of ωB97M-V's).", "of_which_eV": {"zero-point": -0.07, "spin–orbit": -0.03}, "dissociation_energy_of_HfCp2Br⁻_into_these_in_ωB97M-V_eV": 2.03}, {"ion pair": "e⁻ + HfCp2Br → HfCp2⁺ + Br⁻ + e⁻", "eV": {"ωB97M-V": 6.8, "PBE0-D3(BJ)": 6.8, "r²SCAN-D4": 6.86, "B2GP-PLYP-D3(BJ)": 6.97}, "agreement": "They agree on its sign, and span 0.17 eV (2% of ωB97M-V's).", "of_which_eV": {"zero-point": -0.03, "spin–orbit": -0.02}}]}], "notes": ["In ωB97M-V the lowest dissociative ionisation here is e⁻ + HfCp2Br → HfCp2⁺ + Br + 2 e⁻, at 10.03 eV. It's the lowest in the other methods too.", "In ωB97M-V the lowest dissociative attachment here is e⁻ + HfCp2Br → HfCp2 + Br⁻, at 1.57 eV. It's the lowest in the other methods too."]}, "structures": [{"species": "HfCp2Br", "spin": "doublet", "⟨S²⟩_in_ωB97M-V": 0.75, "in_ωB97X-D3(BJ)": {"parts": [{"part": "Hf", "count": 1, "Hirshfeld_charge_e": 0.38, "Hirshfeld_spin": 0.73}, {"part": "Cp", "count": 2, "distances_Å": {"Hf–C": [2.448, 2.453, 2.472, 2.485, 2.498]}, "Hirshfeld_charge_e": -0.05, "Hirshfeld_spin": 0.13}, {"part": "Br", "count": 1, "distances_Å": {"Hf–Br": 2.555}, "Hirshfeld_charge_e": -0.28, "Hirshfeld_spin": 0.01}], "angles_degrees": {"Br–Hf–Cp": [112], "Cp–Hf–Cp": [136]}, "zero_point_energy_eV": 4.651, "atoms_Å": "Hf 0.000 0.000 0.000; C 0.399 0.008 -2.466; C 0.215 1.353 -2.073; C -1.114 1.501 -1.582; C -1.751 0.233 -1.701; C -0.811 -0.696 -2.228; H 1.327 -0.423 -2.842; H 0.979 2.129 -2.095; H -1.578 2.428 -1.248; H -2.788 0.018 -1.448; H -0.996 -1.748 -2.447; C -1.671 0.096 1.816; C -1.897 -1.106 1.089; C -0.766 -1.955 1.260; C 0.141 -1.281 2.126; C -0.413 -0.026 2.464; H -2.355 0.941 1.896; H -2.789 -1.347 0.514; H -0.649 -2.963 0.863; H 1.120 -1.645 2.436; H 0.067 0.737 3.078; Br 2.450 0.597 0.414"}}, {"species": "HfCp2Br⁺", "spin": "singlet", "spins_relaxed": ["singlet", "triplet"], "starts_relaxed": {"by the learned potential": 52, "by DFT": 4}, "in_ωB97X-D3(BJ)": {"parts": [{"part": "Hf", "count": 1, "Hirshfeld_charge_e": 0.68}, {"part": "Cp", "count": 1, "distances_Å": {"Hf–C": [2.443, 2.444, 2.458, 2.459, 2.464]}, "Hirshfeld_charge_e": 0.23}, {"part": "Cp", "count": 1, "distances_Å": {"Hf–C": [2.444, 2.447, 2.455, 2.455, 2.475]}, "Hirshfeld_charge_e": 0.23}, {"part": "Br", "count": 1, "distances_Å": {"Hf–Br": 2.489}, "Hirshfeld_charge_e": -0.14}], "angles_degrees": {"Br–Hf–Cp": [112, 113], "Cp–Hf–Cp": [135]}, "zero_point_energy_eV": 4.68, "atoms_Å": "Hf 0.000 0.000 0.000; C -0.919 -0.044 -2.281; C -0.223 -1.261 -2.098; C -0.890 -2.004 -1.078; C -2.018 -1.252 -0.658; C -2.021 -0.027 -1.374; H -0.647 0.747 -2.980; H 0.676 -1.568 -2.635; H -0.614 -2.999 -0.723; H -2.747 -1.556 0.093; H -2.768 0.765 -1.287; C -0.350 1.385 1.996; C 0.926 0.787 2.156; C 0.740 -0.617 2.258; C -0.655 -0.887 2.185; C -1.331 0.353 2.019; H -0.545 2.454 1.888; H 1.881 1.310 2.177; H 1.532 -1.358 2.390; H -1.121 -1.869 2.268; H -2.410 0.494 1.954; Br 2.026 1.086 -0.955"}}, {"species": "HfCp2Br⁻", "spin": "singlet", "spins_relaxed": ["singlet", "triplet"], "electronic_energies_of_other_low_spins_over_this_one_eV": {"triplet": {"ωB97M-V": 0.19, "PBE0-D3(BJ)": 0.08, "r²SCAN-D4": 0.08, "B2GP-PLYP-D3(BJ)": 0.28}}, "starts_relaxed": {"by the learned potential": 52, "by DFT": 6}, "in_ωB97X-D3(BJ)": {"parts": [{"part": "Hf", "count": 1, "Hirshfeld_charge_e": 0.28}, {"part": "Cp", "count": 2, "distances_Å": {"Hf–C": [2.356, 2.408, 2.409, 2.525, 2.525]}, "Hirshfeld_charge_e": -0.46}, {"part": "Br", "count": 1, "distances_Å": {"Hf–Br": 2.651}, "Hirshfeld_charge_e": -0.36}], "angles_degrees": {"Br–Hf–Cp": [110], "Cp–Hf–Cp": [139]}, "zero_point_energy_eV": 4.552, "atoms_Å": "Hf 0.000 0.000 0.000; C 0.560 -0.009 -2.462; C 0.187 1.307 -2.153; C -1.154 1.316 -1.656; C -1.613 -0.053 -1.716; C -0.528 -0.892 -2.174; H 1.563 -0.321 -2.759; H 0.857 2.167 -2.173; H -1.757 2.201 -1.458; H -2.852 -0.952 0.617; H -0.581 -1.948 -2.434; C -1.510 0.395 1.835; C -1.904 -0.804 1.130; C -0.885 -1.813 1.316; C 0.084 -1.240 2.198; C -0.289 0.076 2.508; H -2.109 1.292 1.986; H -2.632 -0.386 -1.531; H -0.934 -2.858 1.011; H 1.027 -1.707 2.487; H 0.322 0.781 3.073; Br 2.545 0.610 0.420"}}], "notes_on_the_results": {"doubts": ["The methods disagree on the spin of HfCpBr: the triplet is lower in r²SCAN-D4, by up to 0.04 eV. The relaxed HfCpBr is taken as the singlet in every method.", "In ωB97M-V, HfCpBr is a mixture of spins (⟨S²⟩ is 0.48, against 0.00 for a pure singlet), and no energy is corrected for that.", "The singlet of HfCp2 lies too close to its triplet to be sure of its spin."]}, "run_times": ["ωB97X-D3(BJ) relaxations of a neutral species, with its vibrations, and its single points in four functionals and with spin–orbit coupling, and its ions at that structure, its Hartree–Fock orbitals and its dipole in small fields, in PySCF, 2 runs (21 to 22 atoms): 2,700 to 3,549 s each on 16 vCPUs (AMD EPYC, Intel Xeon).", "search over the ions' shapes, conformers and spins, with the learned potential OrbMol-v2, 4 runs (10 to 22 atoms): 28 to 382 s each on 4 vCPUs (AMD EPYC).", "ωB97X-D3(BJ) relaxations of a cation, with its vibrations, and its single points in four functionals and with spin–orbit coupling, in PySCF, 2 runs (21 to 22 atoms): 1,626 to 1,810 s each on 16 vCPUs (AMD EPYC).", "ωB97X-D3(BJ) relaxations of an anion, with its vibrations, and its single points in four functionals and with spin–orbit coupling, in PySCF, 2 runs (21 to 22 atoms): 3,196 to 3,465 s each on 16 vCPUs (AMD EPYC).", "search over shapes, conformers and spins, with the learned potential OrbMol-v2, 2 runs (12 to 21 atoms): 42 to 231 s each on 4 vCPUs (AMD EPYC).", "ωB97X-D3(BJ) relaxations of a neutral species, with its vibrations, and its single points in four functionals and with spin–orbit coupling, and its ions at that structure, its Hartree–Fock orbitals and its dipole in small fields, in PySCF (12 atoms): 3,982 s on 8 vCPUs (AMD EPYC).", "ωB97X-D3(BJ) relaxations of a cation, with its vibrations, and its single points in four functionals and with spin–orbit coupling, in PySCF (12 atoms): 2,318 s on 8 vCPUs (AMD EPYC).", "ωB97X-D3(BJ) relaxations of an anion, with its vibrations, and its single points in four functionals and with spin–orbit coupling, in PySCF (12 atoms): 4,323 s on 8 vCPUs (AMD EPYC).", "ωB97X-D3(BJ) relaxations of a neutral species, with its vibrations, and its single points in four functionals and with spin–orbit coupling, and its ions at that structure, its Hartree–Fock orbitals and its dipole in small fields, in PySCF, 2 runs (1 to 10 atoms): 18 to 519 s each on 4 vCPUs (AMD EPYC).", "ωB97X-D3(BJ) relaxations of a cation, with its vibrations, and its single points in four functionals and with spin–orbit coupling, in PySCF, 2 runs (1 to 10 atoms): 17 to 537 s each on 4 vCPUs (AMD EPYC).", "ωB97X-D3(BJ) relaxations of an anion, with its vibrations, and its single points in four functionals and with spin–orbit coupling, in PySCF, 2 runs (1 to 10 atoms): 22 to 441 s each on 4 vCPUs (AMD EPYC)."]}